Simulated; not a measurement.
{"formula": "ScZrCoPt", "space_group": "F-43m", "property": "magnetic ground state among collinear orders", "method": {"name": "r²SCAN", "program": "our DFT code", "known_error": "On metals of V to Ni other than oxides and halides in our tests, it told rightly whether a magnet has a net moment or is an antiferromagnet in 82 of 96, made strong magnets' net moments 14% too large on average, and gave moments to 13 of 22 that have no magnetic order. Its competing phases and elements may have used any of our builds. Put on one zero, their energies agreed within 0.13 meV per atom in nine of ten, but about one magnetic run in fifty ended in another state."}, "notes": ["The moments are spins alone, and a site's is that within a sphere whose radius is about 0.4 of its atom's shortest bond.", "The values with spin–orbit coupling rest on a further run, with no atom moved and the spins started along c. All the others leave it out.", "r²SCAN puts the magnetic metals Cr, Fe and Co too low in energy beside many of their compounds, so one that has been made can seem unstable, most of all where that element is among its competing phases.", "Plain r²SCAN's moments in the antiferromagnetic metals that we tested were about right where the measured ones are large, but 1 to 2 μB too high where those are about 2 μB or less. Plain r²SCAN also gives moments, small or large, to many metals that have no magnetic order."], "caution": "Some of these results are doubtful; see the notes after them.", "structure": {"cell": {"a": 6.525}, "sites": [["Sc", "4a", 0, 0, 0], ["Zr", "4b", 0.5, 0.5, 0.5], ["Co", "4c", 0.25, 0.25, 0.25], ["Pt", "4d", 0.75, 0.75, 0.75]], "relaxed_in": "r²SCAN", "starting_structure": "a calculated one from the Alexandria database"}, "values": {"magnetic_order": "antiferromagnetic", "kind_of_order_is_decided_in_this_method": true, "net_moment_μB_per_formula_unit": 0.0, "site_moments_μB": {"Co": [1.68, -1.68]}, "with_spin_orbit": {"sizes_of_spin_moments_μB": {"Co": 1.69}}, "without_it_on_the_same_k_points": {"sizes_of_spin_moments_μB": {"Co": 1.69}}, "list_of_orders": [{"order": "spins opposed in half of the Co–Co pairs at 4.61 Å and all at 6.52 Å", "energy_meV_per_magnetic_atom": -19.4}, {"order": "the ground state's order (spins opposed in 2/3 of the Co–Co pairs at 4.61 Å and 1/3 at 6.52 Å)", "energy_meV_per_magnetic_atom": -12.8}, {"order": "parallel spins", "energy_meV_per_magnetic_atom": 0}, {"order": "spins opposed in 2/3 of the Co–Co pairs at 4.61 Å and none at 6.52 Å", "energy_meV_per_magnetic_atom": 33}]}, "ground_state": {"method": "r²SCAN", "program": "our DFT code", "energy_above_hull_meV_per_atom": 70}, "repeats": [{"of": "relaxation and ground state", "report": ["VASP relaxed ScZrCoPt again in r²SCAN, from our DFT code's structure but with its own starting spins, with VASP's own PAW files and energies of the elements. Our DFT code's values are in brackets.", "It has space group F-43m, with a = 6.526 Å (6.525 Å).", "Formation energy: −0.753 eV per atom (−0.749).", "Volume: 17.37 Å³ per atom (17.36).", "Gap: 0.00 eV (0.00).", "Net moment: 0.00 μB per formula unit (0.00).", "Largest site moment: 1.69 μB (1.68).", "Magnetism: antiferromagnetic, with no net moment. Spins are opposed in 2/3 of the Co–Co pairs at 4.61 Å and in 1/3 at 6.53 Å. The moments within atomic spheres, whose radii are about 0.4 of each atom's shortest bond and so grow with it, are Co ±1.69 μB.", "This is the lowest state found from five collinear starts. On the structure relaxed from parallel spins, rougher runs with fewer k-points give the states these energies in meV per Co, by the share of Co–Co pairs that are opposed: half at 4.61 Å and all at 6.52 Å, −19.2; this order (2/3 at 4.61 Å and 1/3 at 6.52 Å), −11.9; parallel, 0; 2/3 at 4.61 Å and none at 6.52 Å, +32. With each relaxed and with the full k-points, this state lies 22 meV per Co below parallel spins. The order that is lowest in the list ends 2.9 meV per Co above this one. The list leaves out the state without moments, which lies at +463.", "By our own fit to the orders' energies, the couplings compete. So a non-collinear order, which this search leaves out, is likely to be lower.", "This order strains the crystal by up to 1.7%, which is averaged out in the structure above."], "run_times": {"this_calculation": ["VASP, r²SCAN single point, 5 runs (light settings): from 92 s (4 atoms, 8×8×8 k-mesh) to 14 min (8 atoms, 256 k-points, spin-polarised) on 4 vCPUs (AMD EPYC), summing to 32 min.", "VASP, r²SCAN single point, 5 runs (spin-polarised): from 15 min (8 atoms, 864 k-points) to 2.3 h (16 atoms, 432 k-points) on 16 vCPUs, summing to 5.2 h.", "The learned potential PET-OMat, finite-difference Hessian to precondition DFT's relaxation, 4 runs: from 10 s to 11 s (both of those: 4 atoms) on 4 vCPUs (AMD EPYC), summing to 41 s.", "VASP, r²SCAN relaxation (4 atoms, 7×7×7 k-mesh, spin-polarised, 1 step): 3.0 min on 4 vCPUs (AMD EPYC).", "VASP, r²SCAN relaxation, 2 runs (spin-polarised): 4.7 min (4 atoms, 12×12×12 k-mesh, 2 steps) and 54 min (16 atoms, 75 k-points, 3 steps) on 16 vCPUs.", "VASP, r²SCAN relaxation (8 atoms, 864 k-points, spin-polarised, 2 steps): 55 min on 32 vCPUs (AMD EPYC).", "VASP, r²SCAN single point with band energies, 2 runs (16 atoms, 432 k-points, bands at 61 k-points, spin-polarised): 51 to 60 min each on 32 vCPUs (AMD EPYC).", "Together these used 189 vCPU-hours."]}}], "notes_on_the_results": {"notes": ["By their coarse meshes of k-points, the list's energies can be several meV off.", "Spins are opposed in 2/3 of the Co–Co pairs at 4.61 Å and in 1/3 at 6.52 Å.", "This is the lowest state found from five collinear starts. The list's distances and energies, per Co, are from rougher runs with fewer k-points, on the structure relaxed from parallel spins. With the two compared states relaxed and with the full k-points, this state lies 22 meV per Co below parallel spins. The order that is lowest in the list ends 3.0 meV per Co above this one. The list leaves out the state without moments, which lies at +440.", "By our own fit to the orders' energies, the couplings compete. So a non-collinear order, which this search leaves out, may be lower.", "In its magnetic order, a distortion strains the crystal by up to 1.7%, which is averaged out in the structure that is given."]}}